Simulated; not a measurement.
{"formula": "Gd2Sn0.5Ru1.5O7", "space_group": "Fd-3m", "property": "random alloy", "of": {"alloy": "Gd2(Sn1-xRux)2O7", "x": 0.75}, "method": {"name": "r²SCAN on a special quasirandom cell of 88 atoms, at 0 K and without the entropy of mixing; the gap is HSE06's without spin–orbit coupling, from that cell's highest filled level to its lowest empty one", "program": "The DFT code, and icet 4.0 for the arrangement", "known_error": "In our one test on a magnet of a 4d or 5d metal HSE06's gap was about 2 eV wider than the measured one, and in 44 magnetic insulators of 3d metals it missed by 0.7 eV on average."}, "notes": ["The gap is that of one small arrangement, whose outermost levels may lie on a few atoms, so it can differ in a larger cell.", "In our tests two codes' mixing energies differed by up to 1.3 meV per atom, which here would be 0.04 eV in the interaction parameter.", "Without a U, r²SCAN's gap in a compound with moments on an open d shell can be several times too narrow, or missing.", "HSE06 can hold up the moments of an open d shell, and open a false gap in a compound that is really a metal, or make a real gap far too wide.", "r²SCAN can choose the wrong magnetic order for an end member, or give one to a crystal that really has none.", "Spin–orbit coupling is left out, though it is strong on Ru, and can change or remove the moments, and with them the order and any gap.", "The cell holds only 4 Sn atoms, so it is a rough stand-in for a random alloy.", "The distances are means over each shared site's 6 nearest atoms."], "values": {"band_gap_eV": 1.88, "mixing_energy_meV_per_atom": 9.3, "interaction_parameter_eV_per_shared_site": 0.272, "formation_energy_eV_per_atom": -2.487, "net_spin_moment_μB_per_atom": null, "mean_sizes_of_spin_moments_in_atomic_spheres_μB": {"Gd": 6.83, "Ru": 1.18}, "density_g_per_cm3": 7.76, "volume_Å3_per_atom": 12.41, "volume_above_vegards_law_percent": 0.1, "mean_nearest_neighbour_distances_Å": {"Sn–O": 2.06, "Ru–O": 2.01}}, "structure": {"origin_choice": 2, "cell": {"a": 10.297}, "sites": [["Gd", "16c", 0, 0, 0], [{"Sn": 0.25, "Ru": 0.75}, "16d", 0.5, 0.5, 0.5], ["O", "8a", 0.125, 0.125, 0.125], ["O", "48f", 0.4152, 0.125, 0.125]], "relaxed_in": "r²SCAN", "starting_structure": "one between the relaxed Gd2Sn2O7 and Gd2Ru2O7, both begun in the structure of Gd2Sn2O7, which is a calculated one from the Materials Project"}, "ground_state": {"method": "r²SCAN", "program": "dft", "energy_above_hull_meV_per_atom": 9}, "notes_on_the_results": {"notes": ["The cell's spins were started in the antiferromagnetic order that was found for Gd2Ru2O7. No other start was tried, so a lower state may exist, and a real alloy's spins may be disordered. The mixing energy is taken from each end member's own lowest state, which for Gd2Sn2O7 is antiferromagnetic.", "The cell's net moment of 0.05 μB per atom doesn't count as a value, since it depends on how this one arrangement shares the atoms between the two directions of spin.", "The structure is the supercell's average, in Gd2Sn2O7's symmetry, and the atoms lie up to 0.06 Å from its sites. A learned potential took the relaxation's first steps, and DFT finished it.", "The formation energy is relative to ferromagnetic hcp Gd, hcp Ru, grey Sn and O₂ molecules."]}, "run_times": {"this_property": ["r²SCAN single point, 8 runs (22 atoms, spin-polarised): from 6 s (3×3×3 k-mesh, light settings) to 40 s (5×5×5 k-mesh) on 4 vCPUs, summing to 2.2 min.", "r²SCAN single point, 2 runs (44 atoms, 32 k-points, spin-polarised, light settings): 14 to 15 s each on 16 vCPUs (AMD EPYC).", "r²SCAN relaxation (22 atoms, 3×3×3 k-mesh, spin-polarised, 5 steps): 15 s on 4 vCPUs (Intel Xeon 6975P-C).", "r²SCAN single point with band energies (22 atoms, 5×5×5 k-mesh, bands at 51 k-points, spin-polarised): 4 s on one H100 GPU.", "r²SCAN single point with band energies, 2 runs (22 atoms, spin-polarised): 25 s (3×3×3 k-mesh, bands at 10 k-points) and 68 s (5×5×5 k-mesh, bands at 4 k-points) on 4 vCPUs (Intel Xeon).", "r²SCAN+SOC single point with band energies (22 atoms, 3×3×3 k-mesh, bands at 10 k-points): 99 s on 16 vCPUs (AMD EPYC).", "The learned potential PET-OMat, first guess at the structure, which DFT may not use (22 atoms): 9 s on 4 vCPUs (AMD EPYC).", "r²SCAN single point, 4 runs (22 atoms, spin-polarised): from 22 s (128 k-points, light settings) to 35 s (4×4×4 k-mesh) on 4 vCPUs (Intel Xeon), summing to 1.9 min.", "r²SCAN single point, 29 runs (spin-polarised): from 11 s (22 atoms, 5×5×5 k-mesh, light settings) to 12 min (88 atoms, 45 k-points) on 16 vCPUs (Intel Xeon), summing to 26 min.", "r²SCAN relaxation, 5 runs (spin-polarised): from 23 s (22 atoms, 5×5×5 k-mesh, 6 steps) to 18 min (88 atoms, 3×3×3 k-mesh, 5 steps) on 16 vCPUs (Intel Xeon), summing to 21 min.", "r²SCAN single point with band energies, 4 runs (spin-polarised): from 98 s (44 atoms, 216 k-points, bands at 48 k-points) to 23 min (88 atoms, 45 k-points, bands at 126 k-points) on 16 vCPUs (Intel Xeon), summing to 43 min.", "The learned potential PET-OMat, relaxations of the shaken end members, with the choice of their supercell (88 atoms): 25 s on 4 vCPUs (AMD EPYC).", "icet and the learned potential PET-OMat, search for a special quasirandom structure, and its relaxation to start DFT from (88 atoms): 27 s on 4 vCPUs (AMD EPYC).", "HSE06 single point with band energies (88 atoms, 8 k-points, bands at 2 k-points, spin-polarised): 16 min on 32 vCPUs (Intel Xeon).", "Together these used 33 vCPU-hours and 4 s of an H100.", "Of these, the runs added for a random alloy's supercell (methods run: r²SCAN, a learned potential, HSE06) used 33 vCPU-hours and 4 s of an H100.", "A calculation may also rest on runs that weren't added for it.", "Its runs, timed or not, include those on its pure end members."]}}